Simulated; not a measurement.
{"formula": "Ba3TaO6", "space_group": "C2/m", "property": "electronic permittivity and Born charges", "method": {"name": "HSE06 perturbation theory, with the ions held, on the structure from r²SCAN, in its magnetic order", "program": "dft", "known_error": "In our tests of HSE06 on 15 magnetic insulators, beside four in which it gave no value or didn't finish, the electronic permittivity was typically 6% from the measured one, and no crystal's mean error was much over 10%, except in two compounds of Eu, whose values were 20 and 51% too high."}, "notes": ["HSE06, or a U, can also open a gap in a crystal that is really a metal, and an insulator's response then doesn't apply to it.", "The structure's stability wasn't tested in HSE06.", "The remaining notes are on the crystal's structure and ground state.", "r²SCAN can give a metal moments that are too large, or that the real one lacks, and can choose the wrong order."], "caution": "Some of these results are doubtful; see the notes after them.", "values": {"electronic_permittivity": null, "refractive_index": null, "principal_refractive_indices": null, "birefringence": null, "reflectance_below_the_gap": null, "electronic_polarisability_Å3_per_formula_unit": null, "electronic_permittivity_tensor": null, "born_charges_e": null}, "structure": {"cell": {"a": 10.619, "b": 6.17, "c": 6.361, "beta": 122.88}, "sites": [["Ba", "2a", 0, 0, 0], ["Ba", "4i", 0.2412, 0, 0.7218], ["Ta", "2d", 0, 0.5, 0.5], ["O", "4i", 0.2928, 0, 0.1888], ["O", "8j", 0.064, 0.2738, 0.3538]], "relaxed_in": "r²SCAN", "starting_structure": "a calculated one from the Alexandria database"}, "ground_state": {"method": "r²SCAN", "program": "dft", "energy_above_hull_meV_per_atom": 104, "magnetic_order": "ferromagnetic", "kind_of_order_is_decided_in_this_method": false}, "notes_on_the_results": {"notes": ["The field's first k-mesh was too coarse, so HSE06's response is from a finer one.", "The numbers that follow are only as calculated, and are too unsure to count as results. The response to a field didn't converge with the k-points of our usual mesh, nor with those of a finer one.", "Electronic permittivity ε∞, with the ions held: 7.11 along b, and from 6.39 to 53.59 in the plane of a and c, with a mean of 22.36. Well below the gap and above the vibrations, the mean gives a refractive index of 4.729, and the birefringence is 4.793.", "Born charges in e, as means over directions: Ba1 +12.09 (principal values +3.72, +4.14 and +28.41), Ba2 +4.49 (principal values +2.53, +3.08 and +7.86), Ta −43.50 (principal values −131.83, +0.18 and +1.16), O1 +3.74 (principal values −0.77, −0.10 and +12.09), O2 +3.74 (principal values −3.67, −1.46 and +16.35).", "The crystal has no gap in r²SCAN, and a separate run found one of 0.37 eV in HSE06. That gap is without spin–orbit coupling, which could narrow or close it.", "Where the gap without exact exchange is narrow or closed, as it is here, HSE06's electronic permittivity can be far off.", "The remaining notes are on the crystal's structure and ground state.", "The magnetic order is undecided, since the lowest states are too close to rank with confidence.", "The crystal's carriers and moments are those of holes in its anions' p bands. A functional without exact exchange spreads such holes too far, and so can a hybrid on the same symmetric structure. A real crystal would probably trap them, on single anions or in bonds between two, and not be a magnetic metal."]}, "run_times": {"this_property": ["HSE06 single point (10 atoms, 48 k-points, spin-polarised): 21 s on 16 vCPUs (AMD EPYC).", "HSE06 DFPT permittivity and Born charges with their ground state, 2 runs (10 atoms, spin-polarised): 64 min (48 k-points) and 3.4 h (200 k-points) on 32 vCPUs (AMD EPYC).", "PBEsol single point (10 atoms, 48 k-points, spin-polarised): 9 s on 4 vCPUs (AMD EPYC).", "PBEsol single point (10 atoms, 8×8×8 k-mesh, spin-polarised): 18 s on 16 vCPUs (AMD EPYC).", "PBEsol single point with band energies, 2 runs (10 atoms, 8×8×8 k-mesh, spin-polarised): 17 s (bands at 10 k-points) and 20 s (bands at 320 k-points) on 16 vCPUs (AMD EPYC).", "Together these used 142 vCPU-hours."]}}